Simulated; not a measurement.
{"formula": "ScZnGa2", "space_group": "Cmcm", "property": "relaxed structure and formation energy", "method": {"name": "r²SCAN", "program": "dft", "known_error": "On alloys and other crystals with few anions or none in our tests, it missed measured formation enthalpies by 0.05 eV per atom and volumes by 1.5% on average. Its competing phases and elements may have used any of our builds. Put on one zero, their energies agreed within 0.13 meV per atom in nine of ten, but about one magnetic run in fifty ended in another state."}, "notes": ["A learned potential took the relaxation's first steps, and DFT finished it. No distortion of lower symmetry was looked for, except any that an order of spins or orbitals brings, so the crystal may be unstable against one.", "The hull is built from a list of measured and predicted phases of these elements, in the same method. Most of those were relaxed by a learned potential and then loosely by DFT, which in a few left the potential's cell as it was.", "In our tests the cohesive energies of 22 transition metals missed by 0.4 eV per atom on average, and a compound carries its elements' errors in proportion.", "The states at the Fermi level are averaged over about 0.1 eV.", "The formation energy is relative to hcp Sc (ferromagnetic in r²SCAN, unlike the real metal; the moments lower that metal by about 40 meV per Sc atom), hcp Zn and α-Ga."], "caution": "Some of these results are doubtful; see the notes after them.", "values": {"formation_energy_eV_per_atom": -0.435, "energy_above_hull_meV_per_atom": 69, "cohesive_energy_eV_per_atom": 3.23, "band_gap_eV": 0.0, "states_at_fermi_level_per_eV_per_atom": 0.41, "unenhanced_sommerfeld_coefficient_mJ_per_K2_per_mol_of_atoms": 0.97, "density_g_per_cm3": 6.08, "volume_Å3_per_atom": 17.05, "magnetic_order": "none", "dimensions_of_bonding": 3, "is_polar": false, "nearest_neighbours_Å": {"Ga–Ga": 2.54, "Zn–Ga": 2.59, "Sc–Ga": 2.85}, "neighbours": {"Sc": "10 Ga (4 at 2.85, 4 at 3.13 and 2 at 3.44 Å), 3 Zn (1 at 2.95 and 2 at 3.02 Å) and 2 Sc at 3.58 Å [2 more Zn at 3.53 Å]", "Zn": "6 Ga (4 at 2.59 and 2 at 2.63 Å) and 3 Sc (1 at 2.95 and 2 at 3.02 Å)", "Ga": "2 Ga at 2.54 and 2.57 Å, 3 Zn (2 at 2.59 and 1 at 2.63 Å) and 5 Sc (2 at 2.85, 2 at 3.13 and 1 at 3.44 Å)"}, "shortest_distances_of_other_pairs_Å": {"Zn–Zn": 3.91}, "lowest_mixture_of_other_formulas": [{"formula": "Sc2ZnGa5", "space_group": "Pbam", "share_of_atoms": 0.698, "formation_energy_eV_per_atom": -0.519, "structure_is_from": "Alexandria"}, {"formula": "ScZnGa", "space_group": "P6_3mc", "share_of_atoms": 0.192, "formation_energy_eV_per_atom": -0.617, "structure_is_from": "our own calculations"}, {"formula": "Sc2Zn17", "space_group": "R-3m", "share_of_atoms": 0.111, "formation_energy_eV_per_atom": -0.212, "structure_is_by_analogy": true}], "energy_above_that_mixture_meV_per_atom": 68}, "structure": {"cell": {"a": 4.071, "b": 10.359, "c": 6.467}, "sites": [["Sc", "4c", 0, 0.0741, 0.25], ["Zn", "4c", 0, 0.7896, 0.25], ["Ga", "8f", 0, 0.3816, 0.0512]], "relaxed_in": "r²SCAN", "before_relaxation": {"source": "a calculated one from the Alexandria database", "space_group": "Cmcm", "cell": {"a": 4.14, "b": 10.419, "c": 6.5}, "sites": [["Sc", "4c", 0, 0.0765, 0.25], ["Zn", "4c", 0, 0.7936, 0.25], ["Ga", "8f", 0, 0.3806, 0.0488]]}}, "notes_on_the_results": {"notes": ["The crystal lies 69 meV per atom above another structure of this formula, one from OQMD in space group P4/mmm. That structure has a formation energy of −0.504 eV per atom and 16.5 Å³ per atom, and is listed with 4 atoms in its primitive cell. On its own mesh of k-points, that structure's gap is zero in r²SCAN.", "No lower state came from starting with parallel or opposed spins."]}, "run_times": {"relaxation_and_ground_state": ["The learned potential PET-MAD, first guess at the structure, which DFT may not use (8 atoms): 12 s on 4 vCPUs (AMD EPYC).", "r²SCAN single point, 8 runs (8 atoms): from 9 s (240 k-points, light settings) to 30 s (240 k-points, spin-polarised, light settings) on 4 vCPUs (Intel Xeon), summing to 2.3 min.", "r²SCAN single point, 4 runs (16 atoms, spin-polarised, light settings): from 9 s (120 k-points) to 16 s (144 k-points) on 16 vCPUs (Intel Xeon), summing to 54 s.", "r²SCAN relaxation, 2 runs (8 atoms): 10 s (300 k-points, 5 steps) and 28 s (672 k-points, 4 steps) on 16 vCPUs (Intel Xeon).", "r²SCAN single point with band energies (8 atoms, 320 k-points, bands at 261 k-points): 8 s on 16 vCPUs (Intel Xeon).", "Together these used 37 vCPU-minutes."]}}